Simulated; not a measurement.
{"material": "Fdd2 PdF₄(110) on P6₃/mmc InGaO₃(0001)", "family": "junctions of semiconductors and insulators", "design": {"substrate": "InGaO3", "film": "PdF4", "fit": 1}, "method": "One abrupt interface between two stoichiometric slabs in vacuum, at 0 K, with the film strained to the substrate. Indices are on the axes of each space group's standard setting. Each crystal was relaxed beforehand in r²SCAN+rVV10 in VASP. The learned potential PET-MAD ranked its faces and endings, and with D3 chose the arrangement, and but for magnetic metals and some other magnets set the film's thinning and inner displacements and each slab's far face, which DFT holds as they are. r²SCAN+rVV10 in our DFT code (PAW, 480 eV, dipole correction) relaxed up to 6 Å on each side of the interface, and the same atoms of each slab alone, for up to three pairs of endings. The values are those of the pair with the highest work of separation less the cost of its two cuts, which is the potential's less what the bare slabs gain in DFT. Band edges are those of the unstrained bulk crystals in HSE06, plus any spin–orbit shift from r²SCAN in VASP, lined up by the atoms' potentials in each slab's middle, and followed to the interface along any field there.", "check_against_measurements": {"summary": "The valence offsets were compared with published measurements on 103 pairs, whatever face was measured, and the conduction offsets on 40, many of them derived from measured gaps. They were 0.91 and 0.93 eV off (root mean square). Half of the valence offsets were within 0.38 eV, but 19 missed by over 1 eV, and the worst by 3.9 eV. Sorted afterwards, those with a face that is said to be made neutral by a partly filled plane, or with a warning of a field, did no better than predicting no change, and those with a gap of over 6 eV were about 1.2 eV off. The work and the dipole are unchecked. About a fifth of the library was added after this comparison: most of its magnets, ordered alloys and semimetals, every crystal of over 24 atoms, and those with Pr, Nd or a noble gas.", "properties": {"valence offset": {"bar": "missed, with a mean error in a change of 0.92 eV, against a bar of 0.35 and 1.76 for predicting no change", "least_change_taken_as_resolved": "0.95 eV"}, "conduction offset": {"bar": "missed, with a mean error in a change of 0.70 eV, against a bar of 0.35 and 1.42 for predicting no change", "least_change_taken_as_resolved": "0.95 eV"}}}, "warnings": ["Nothing tests how far the two crystals would react in time, or whether this interface could be grown. Other faces, endings or oxygen contents can give very different values."], "caution": "Some of these results are doubtful; see the notes after them.", "substrate": {"formula": "InGaO3", "space_group": "P6_3/mmc", "lattice_lengths_A": [3.322, 3.322, 12.027], "face": "(0001)", "cells_in_the_ending": 2, "outer_planes_before_relaxing": "GaO, O₂ at 2.0 Å", "on_the_relaxed_bare_face": "each element's outermost atom lies at a depth of 0.0 Å for O, 0.7 Å for Ga and 3.5 Å for In", "hse06_gap_eV": 3.3, "r2scan_rvv10_gap_without_spin_orbit_coupling_eV": 2.19, "spin_orbit_coupling_included": true, "bare_ionisation_energy_eV": 8.01, "bare_electron_affinity_eV": 4.71}, "film": {"formula": "PdF4", "space_group": "Fdd2", "lattice_lengths_A": [9.1, 9.437, 5.586], "face": "(110)", "cells_in_the_ending": 1, "outer_planes_before_relaxing": "F, F at 0.6 Å, Pd₂F₂ at 1.8 Å, F₂ at 2.1 Å (the cut goes through a plane of F₂, and leaves it partly filled, with F)", "on_the_relaxed_bare_face": "each element's outermost atom lies at a depth of 0.0 Å for F and 1.8 Å for Pd", "note": "The lattice lengths are the unstrained crystal's, and the bare levels the strained film's.", "hse06_gap_eV": 2.96, "r2scan_rvv10_gap_without_spin_orbit_coupling_eV": 1.27, "spin_orbit_coupling_included": true, "bare_ionisation_energy_eV": 10.71, "bare_electron_affinity_eV": 7.75}, "fit": "1 cell of PdF₄(110) on 4 of InGaO₃(0001), with [001] along [01-10], in 38.2 Å² and 130 atoms; the film is strained by +3.0% and +1.3% in the plane and −0.7% along its normal", "values": {"valence_offset_eV": -1.01, "conduction_offset_eV": -1.36, "work_of_separation_J_per_m2": 1.7, "shortest_distance_across_A": 1.9, "interface_dipole_eV": 1.69, "alignment": "staggered (type II), with the lower conduction edge in PdF₄ and the higher valence edge in InGaO₃"}, "standard_errors": {"valence_offset_eV": 0.05, "conduction_offset_eV": 0.05, "interface_dipole_eV": 0.05}, "definitions": {"valence_offset_eV": "The film's valence edge less the substrate's.", "conduction_offset_eV": "The film's conduction edge less the substrate's.", "work_of_separation_J_per_m2": "The energy to part the interface into two relaxed slabs, with the film still strained.", "shortest_distance_across_A": "The shortest distance between an atom of the substrate and one of the film.", "interface_dipole_eV": "How far joining raises the film's levels against the substrate's, from where a common vacuum level puts them.", "standard_errors": "Rough allowances for tied endings, a field in a slab, charge in r²SCAN's bands or a semimetal's gap on the k-mesh. They aren't statistical, and leave out the method's own error."}, "search": ["the learned potential PET-MAD, with D3's dispersion, relaxed 32 placings, and has a work of separation of 1.87 J/m² for this one", "InGaO₃(0001) is made neutral by a partly filled outer plane, and ends, before relaxing and in 2 cells of its face, in GaO, O₂ at 2.0 Å", "PdF₄ ends, before relaxing and in one cell of its face, in F, F at 0.6 Å, Pd₂F₂ at 1.8 Å, F₂ at 2.1 Å (the cut goes through a plane of F₂, and leaves it partly filled, with F)"], "other_endings": [], "bonding": "shortest distance across 1.90 Å (F–Ga, the film's atom first); contacts within 1.17 times their covalent radii and 0.7 Å of both atoms' shortest: F–Ga 5.2 per nm² at 1.90–1.94 Å, Pd–O 2.6 per nm² at 2.03 Å", "structure": {"cell_A": [[-4.982, -2.877, 0.0], [3.322, -5.753, 0.0], [0.0, 0.0, 56.0]], "symbols": "Ga O O O In In O O Ga O Ga O O O In In O O Ga O Ga O O O In In O O O Ga Ga O O O In In O O Ga O Ga O O O In In O O Ga O Ga O O O In In O O O Ga F F F F Pd Pd F F F F F F F F Pd Pd F F F F F F F F Pd Pd F F F F F F F F Pd Pd F F F F F F F F Pd Pd F F F F F F F F Pd Pd F F F F F F F F Pd Pd F F F F", "substrate_atoms": 60, "positions_from_the_learned_potential_A": [[-1.29, -4.58, 7.81], [-2.06, -3.11, 7.11], [-0.04, -1.94, 9.67], [-1.62, -4.77, 9.59], [1.62, -2.9, 10.63], [-1.63, -2.86, 10.79], [1.65, -6.72, 11.79], [-3.31, -3.83, 11.72], [-1.66, -0.96, 13.71], [1.66, -2.88, 13.71], [-3.32, -3.84, 13.71], [-1.66, -2.88, 13.71], [-1.66, -0.96, 15.67], [-3.32, -3.84, 15.67], [1.66, -2.88, 16.72], [-1.66, -2.88, 16.72], [-0.0, -1.92, 17.77], [-1.66, -4.79, 17.77], [-0.0, -1.92, 19.72], [1.66, -2.88, 19.72], [-1.66, -4.79, 19.72], [-1.66, -2.88, 19.72], [0.02, -1.92, 21.65], [-1.69, -4.81, 21.72], [1.65, -2.88, 22.74], [-1.66, -2.84, 22.81], [1.67, -6.67, 23.68], [-3.36, -3.79, 23.85], [1.3, -3.03, 25.65], [-3.58, -4.06, 25.69], [-2.95, -1.71, 7.81], [-0.4, -5.99, 7.11], [1.62, -4.82, 9.67], [0.04, -7.65, 9.59], [3.28, -5.78, 10.63], [0.03, -5.73, 10.79], [-0.01, -3.84, 11.79], [-1.65, -6.7, 11.72], [-0.0, -3.84, 13.71], [0.0, 0.0, 13.71], [-1.66, -6.71, 13.71], [-0.0, -5.75, 13.71], [-0.0, -3.84, 15.67], [-1.66, -6.71, 15.67], [0.0, 0.0, 16.72], [-0.0, -5.75, 16.72], [1.66, -4.79, 17.77], [-0.0, -7.67, 17.77], [1.66, -4.79, 19.72], [0.0, 0.0, 19.72], [-0.0, -7.67, 19.72], [-0.0, -5.75, 19.72], [1.68, -4.77, 21.64], [-3.35, -1.93, 21.68], [-0.03, -0.02, 22.65], [0.01, -5.77, 22.76], [0.0, -3.85, 23.64], [-1.69, -6.82, 23.88], [-0.24, -0.26, 26.07], [-2.31, -7.1, 25.61], [-0.58, -5.41, 48.89], [-2.25, -2.25, 48.4], [-2.51, -4.8, 47.2], [-0.15, -3.37, 47.15], [-0.75, -5.31, 47.06], [-1.19, -1.74, 46.99], [1.23, -5.77, 46.89], [-1.18, -7.09, 46.93], [-2.22, -2.48, 45.64], [0.16, -1.06, 45.67], [-0.83, -5.12, 45.08], [1.75, -3.61, 45.04], [1.6, -6.12, 43.9], [-1.02, -7.59, 43.89], [0.04, -0.89, 43.74], [-2.05, -5.94, 43.73], [-2.96, -4.22, 43.6], [-0.39, -2.68, 43.58], [1.92, -3.77, 42.35], [-0.68, -5.3, 42.41], [-0.03, -0.67, 41.81], [-2.43, -2.01, 41.86], [-2.59, -4.51, 40.65], [-0.25, -3.18, 40.64], [-0.84, -5.11, 40.49], [-1.29, -1.54, 40.49], [1.13, -5.56, 40.34], [-1.22, -6.9, 40.32], [-2.29, -2.23, 39.1], [0.09, -0.88, 39.16], [-0.92, -4.88, 38.56], [1.67, -3.34, 38.61], [1.5, -5.85, 37.4], [-1.14, -7.39, 37.39], [-0.07, -0.69, 37.24], [-2.18, -5.75, 37.23], [-3.08, -4.02, 37.09], [-0.45, -2.48, 37.07], [1.8, -3.56, 35.85], [-0.8, -5.09, 35.91], [-0.15, -0.46, 35.31], [-2.55, -1.8, 35.36], [-2.72, -4.3, 34.15], [-0.37, -2.97, 34.13], [-0.96, -4.9, 33.98], [-1.41, -1.33, 33.98], [1.01, -5.35, 33.84], [-1.34, -6.69, 33.82], [-2.41, -2.02, 32.59], [-0.03, -0.67, 32.66], [-1.04, -4.67, 32.06], [1.55, -3.13, 32.11], [1.36, -5.7, 30.89], [-1.26, -7.17, 30.91], [-0.2, -0.47, 30.73], [-2.28, -5.52, 30.75], [-3.21, -3.8, 30.55], [-0.63, -2.26, 30.52], [1.68, -3.37, 29.38], [-0.87, -4.88, 29.44], [-0.32, -0.22, 28.77], [-2.72, -1.67, 28.74], [-2.96, -4.11, 27.58], [-0.49, -2.74, 27.7], [-1.08, -4.61, 27.53], [-1.52, -1.08, 27.44], [0.84, -5.11, 27.25], [-1.47, -6.49, 27.22], [-2.61, -1.96, 26.07], [-1.38, -4.39, 25.67]], "relaxed_positions_A": [[-1.29, -4.58, 7.81], [-2.06, -3.11, 7.11], [-0.04, -1.94, 9.67], [-1.62, -4.77, 9.59], [1.62, -2.9, 10.63], [-1.63, -2.86, 10.79], [1.65, -6.72, 11.79], [-3.31, -3.83, 11.72], [-1.66, -0.96, 13.71], [1.66, -2.88, 13.71], [-3.32, -3.84, 13.71], [-1.66, -2.88, 13.71], [-1.66, -0.96, 15.67], [-3.32, -3.84, 15.67], [1.66, -2.88, 16.72], [-1.66, -2.88, 16.72], [0.0, -1.92, 17.77], [-1.66, -4.79, 17.77], [0.0, -1.92, 19.72], [1.66, -2.88, 19.72], [-1.66, -4.79, 19.72], [-1.66, -2.88, 19.72], [0.02, -1.93, 21.65], [-1.68, -4.81, 21.73], [1.65, -2.88, 22.72], [-1.66, -2.84, 22.81], [1.67, -6.67, 23.69], [-3.37, -3.8, 23.86], [1.27, -3.09, 25.65], [-3.61, -4.12, 25.68], [-2.95, -1.71, 7.81], [-0.4, -5.99, 7.11], [1.62, -4.82, 9.67], [0.04, -7.65, 9.59], [3.28, -5.78, 10.63], [0.03, -5.73, 10.79], [-0.01, -3.84, 11.79], [-1.65, -6.7, 11.72], [0.0, -3.84, 13.71], [0.0, 0.0, 13.71], [-1.66, -6.71, 13.71], [0.0, -5.75, 13.71], [0.0, -3.84, 15.67], [-1.66, -6.71, 15.67], [0.0, 0.0, 16.72], [0.0, -5.75, 16.72], [1.66, -4.79, 17.77], [0.0, -7.67, 17.77], [1.66, -4.79, 19.72], [0.0, 0.0, 19.72], [0.0, -7.67, 19.72], [0.0, -5.75, 19.72], [1.67, -4.77, 21.64], [-3.34, -1.94, 21.69], [-0.03, -0.03, 22.64], [0.01, -5.78, 22.76], [0.02, -3.85, 23.66], [-1.68, -6.82, 23.88], [-0.25, -0.3, 26.06], [-2.32, -7.14, 25.59], [-0.57, -5.38, 48.86], [-2.24, -2.23, 48.38], [-2.5, -4.78, 47.17], [-0.14, -3.35, 47.13], [-0.74, -5.29, 47.03], [-1.18, -1.71, 46.96], [1.24, -5.74, 46.86], [-1.18, -7.07, 46.9], [-2.21, -2.45, 45.62], [0.17, -1.03, 45.65], [-0.82, -5.1, 45.05], [1.76, -3.59, 45.02], [1.61, -6.1, 43.88], [-1.01, -7.57, 43.87], [0.05, -0.87, 43.71], [-2.04, -5.92, 43.71], [-2.96, -4.2, 43.57], [-0.38, -2.66, 43.56], [1.93, -3.75, 42.32], [-0.67, -5.28, 42.38], [-0.02, -0.65, 41.78], [-2.42, -1.98, 41.83], [-2.59, -4.49, 40.62], [-0.24, -3.15, 40.61], [-0.83, -5.09, 40.46], [-1.28, -1.51, 40.46], [1.14, -5.54, 40.32], [-1.21, -6.88, 40.29], [-2.28, -2.21, 39.07], [0.1, -0.86, 39.13], [-0.91, -4.86, 38.53], [1.68, -3.32, 38.58], [1.51, -5.82, 37.37], [-1.13, -7.36, 37.36], [-0.06, -0.67, 37.21], [-2.17, -5.72, 37.21], [-3.07, -4.0, 37.07], [-0.44, -2.46, 37.04], [1.81, -3.54, 35.82], [-0.79, -5.07, 35.88], [-0.14, -0.44, 35.28], [-2.54, -1.78, 35.33], [-2.71, -4.28, 34.12], [-0.36, -2.94, 34.11], [-0.96, -4.88, 33.96], [-1.4, -1.3, 33.96], [1.02, -5.33, 33.81], [-1.33, -6.67, 33.79], [-2.4, -2.0, 32.57], [-0.02, -0.65, 32.63], [-1.03, -4.65, 32.03], [1.55, -3.11, 32.08], [1.38, -5.67, 30.88], [-1.26, -7.15, 30.9], [-0.18, -0.45, 30.71], [-2.27, -5.5, 30.73], [-3.19, -3.79, 30.53], [-0.61, -2.24, 30.51], [1.7, -3.35, 29.36], [-0.87, -4.88, 29.42], [-0.3, -0.19, 28.78], [-2.72, -1.66, 28.75], [-3.03, -4.09, 27.53], [-0.51, -2.73, 27.7], [-1.1, -4.61, 27.51], [-1.52, -1.07, 27.44], [0.85, -5.13, 27.24], [-1.49, -6.54, 27.19], [-2.6, -1.91, 26.08], [-1.42, -4.37, 25.65]], "largest_force_eV_per_A": 0.028}, "notes_on_the_results": {"warnings": ["InGaO₃'s bare levels, and so the dipole, are those of its partly filled plane, and may be far from a real surface's. So may the line-up, where the crystals hardly bond.", "The slab of PdF₄ carries a field, by which its levels are put 0.35 eV lower at the interface than in its middle. The values are less sure for that.", "Alone, the slab of PdF₄ has states deep in its gap, as a face that isn't fully reconstructed does. Its bare levels, the dipole and the work may therefore be far from a real surface's, and so may the line-up where the crystals hardly bond.", "The joined cell has next to no gap in r²SCAN, so the offsets depend on how the states there are filled.", "The calculated cell of PdF₄ differs in shape from its measured one by over 5%, so the fit and the strains may not be the real crystal's."]}, "run_times": ["structure search with the learned potential PET-MAD and D3 (130 atoms): 299 s on 16 vCPUs (AMD EPYC).", "r²SCAN+rVV10 potentials and edges of a bulk crystal in our DFT code, 2 runs (10 atoms): 6 to 9 s each on 16 vCPUs (AMD EPYC).", "HSE06 band edges of a bulk crystal in our DFT code, 2 runs (10 atoms): 8 to 19 s each on 16 vCPUs (AMD EPYC, Intel Xeon).", "r²SCAN+rVV10 relaxation of a slab in our DFT code, 3 runs (60 to 130 atoms): 65 to 496 s each on 16 vCPUs (AMD EPYC).", "r²SCAN+rVV10 single point of a slab in our DFT code, 3 runs (60 to 130 atoms): 34 to 208 s each on 16 vCPUs (AMD EPYC, Intel Xeon)."]}